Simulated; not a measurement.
{"formula": "LaBi3Mn8O20", "space_group": "Pm", "property": "Bader charges", "method": {"name": "r²SCAN+U (U = 1.7 eV on Mn), with Bader's analysis of the density", "program": "our DFT code", "known_error": "In our tests on over 100 crystals, our DFT code's and VASP's mean charges of an element differed by 0.01 e in the median, and by about 0.3 e at most, in perchlorates, where our DFT code's match a calculation with all the electrons."}, "notes": ["Sites are numbered by element in the order of the structure's list, and are given only where an element's atoms differ by 0.05 e or more.", "A Bader charge is not an oxidation state: in a salt it's usually smaller, and in an alloy it also counts how the atoms share the space.", "Our own script averages the atoms' charges, and gives any maximum of the density on a bond between two like atoms of a non-metal or metalloid to those atoms.", "The values leave out spin–orbit coupling.", "The remaining notes are on the crystal's structure and ground state.", "In our tests on oxides, the gap in r²SCAN with a U missed measured ones by 0.5 eV on average, and was about as often too wide as too narrow.", "r²SCAN+U can choose the wrong magnetic order, or give one to a crystal that really has none."], "values": {"mean_charges_e": {"La": 2.21, "Bi": 2.04, "Mn": 1.91, "O": -1.18}, "charges_of_unlike_sites_e": {"Mn1": 1.82, "Mn2": 1.82, "Mn3": 1.81, "Mn4": 1.82, "Mn5": 2.0, "Mn6": 1.99, "O1": -1.18, "O2": -1.18, "O3": -1.17, "O4": -1.17, "O5": -1.12, "O6": -1.13, "O7": -1.12, "O8": -1.13, "O9": -1.19, "O10": -1.21, "O11": -1.19, "O12": -1.2, "O13": -1.22, "O14": -1.18}, "mean_basin_volumes_Å3": {"La": 17.3, "Bi": 16.5, "Mn": 7.9, "O": 12.3}}, "structure": {"cell": {"a": 7.589, "b": 5.768, "c": 8.6, "beta": 90.13}, "sites": [["La", "1a", -0.0027, 0, -0.0003], ["Bi", "1a", 0.1985, 0, 0.502], ["Bi", "1a", 0.5063, 0, 0.1677], ["Bi", "1a", 0.6927, 0, 0.6623], ["Mn", "1b", 0.2694, 0.5, 0.1812], ["Mn", "1b", 0.4495, 0.5, 0.4821], ["Mn", "1b", 0.7613, 0.5, 0.9817], ["Mn", "1b", 0.9474, 0.5, 0.6824], ["Mn", "2c", 0.3573, 0.2589, 0.8337], ["Mn", "2c", 0.8572, 0.2595, 0.3335], ["O", "1a", 0.0095, 0, 0.2807], ["O", "1a", 0.2052, 0, 0.7756], ["O", "1a", 0.5122, 0, 0.8872], ["O", "1a", 0.7021, 0, 0.3877], ["O", "1b", 0.0042, 0.5, 0.2613], ["O", "1b", 0.2123, 0.5, 0.7641], ["O", "1b", 0.5057, 0.5, 0.9012], ["O", "1b", 0.7138, 0.5, 0.4037], ["O", "2c", 0.2549, 0.2525, 0.0347], ["O", "2c", 0.3588, 0.2838, 0.3325], ["O", "2c", 0.4671, 0.2526, 0.6314], ["O", "2c", 0.7487, 0.2503, 0.1308], ["O", "2c", 0.8535, 0.2851, 0.8315], ["O", "2c", 0.9692, 0.2536, 0.5332]], "relaxed_in": "r²SCAN+U (U = 1.7 eV on Mn)", "starting_structure": "a calculated one from the Materials Project"}, "ground_state": {"method": "r²SCAN+U", "program": "our DFT code", "energy_above_hull_meV_per_atom": 0, "magnetic_order": "antiferromagnetic"}, "run_times": {"this_property": ["Our DFT code, r²SCAN+U single point with Bader charges (64 atoms, 64 k-points, spin-polarised): 9.8 min on 16 vCPUs (AMD EPYC)."]}}